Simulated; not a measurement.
{"formula": "HfNi5Si", "space_group": "P4/mmm", "property": "electric field gradients and quadrupole couplings", "method": {"name": "r²SCAN", "program": "our DFT code", "known_error": "In our tests on 74 crystals, 83 quadrupole couplings of various elements lay typically 10% from the measured ones, and within 25% four times in five, though small ones can be far off."}, "notes": ["The gradients are for atoms at rest. Vzz is the tensor's principal value of largest size. A coupling is the size of eQVzz/h, for the isotope's tabulated quadrupole moment Q (Stone, IAEA, INDC(NDS)-0833, 2021). A site's number counts its element's sites in the structure's order.", "Spin–orbit coupling is left out, which can move the gradients at and beside Hf. In our tests it moved some heavy elements' by next to nothing, and Bi's in Bi₂Se₃ by over half."], "caution": "Some of these results are doubtful; see the notes after them.", "structure": {"cell": {"a": 3.697, "c": 6.359}, "sites": [["Hf", "1a", 0, 0, 0], ["Ni", "1c", 0.5, 0.5, 0], ["Ni", "4i", 0, 0.5, 0.2912], ["Si", "1d", 0.5, 0.5, 0.5]], "relaxed_in": "r²SCAN", "starting_structure": "a calculated one from the Alexandria database"}, "values": {"sites": {"Hf": {"Vzz_1e21_V_per_m2": 3.01, "asymmetry": 0.0, "Vzz_axis": "along c", "isotope": "177Hf", "quadrupole_coupling_size_MHz": 245, "highest_NQR_line_MHz": 52.5}, "Ni1": {"Vzz_1e21_V_per_m2": -2.86, "asymmetry": 0.0, "isotope": "61Ni", "quadrupole_coupling_size_MHz": 11.2, "highest_NQR_line_MHz": 5.6}, "Ni2": {"Vzz_1e21_V_per_m2": 1.17, "asymmetry": 0.71, "isotope": "61Ni", "quadrupole_coupling_size_MHz": 4.57, "highest_NQR_line_MHz": 2.47}, "Si": {"Vzz_1e21_V_per_m2": 1.5, "asymmetry": 0.0}}}, "ground_state": {"method": "r²SCAN", "program": "our DFT code", "energy_above_hull_meV_per_atom": 85, "magnetic_order": "none"}, "notes_on_the_results": {"notes": ["The gradient at Ni1 and Ni2 is less sure than the known error says. In our repeats of gradients over 0.3 × 10²¹ V/m² that passed our other checks, our DFT code's and VASP's sizes differed by over a quarter at 17 of 48 sites of Ni and 12 of 44 of Ir, against 4% of all others.", "At Ni1, Ni2 and Si, a coarser mesh of k-points may change the gradient by up to a quarter, or by 0.04 × 10²¹ V/m² where it is small."]}, "run_times": {"this_property": ["Our DFT code, r²SCAN single point with electric field gradients (7 atoms, 4,356 k-points): 16 s on 16 vCPUs (AMD EPYC).", "Our DFT code, r²SCAN single point with electric field gradients (7 atoms, 2,016 k-points): 30 s on 4 vCPUs (AMD EPYC).", "Together these used 6.3 vCPU-minutes."]}}